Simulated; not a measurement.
{"material": "TaCr₂ on SiGe(110)", "family": "metallic compounds on silicon and germanium", "design": {"semiconductor": "SiGe", "face": "(110)", "contact": "TaCr2"}, "name": "TaCr₂ on SiGe(110)", "semiconductor": "SiGe", "semiconductor_face": "(110)", "contact": "TaCr2", "contact_structure": "relaxed from COD 1527318", "contact_space_group": "P6_3/mmc", "spin": "none, so any magnetic order is left out", "terminating_element": null, "segregated_element": null, "method": "Periodic cells of alternating semiconductor and contact, each with two interfaces and its own orientation of the contact, which takes the strain. The learned potential PET-MAD chose each cell's endings and arrangement. Our DFT code then relaxed all but the semiconductor's middle in r²SCAN (PAW, 480 eV). A barrier joins r²SCAN's Fermi level to the bulk's HSE06 band edges through the electrostatic potential in that middle, with spin–orbit coupling in the valence edge. It and the interface energy are means of the cell's two interfaces. The interface energy is against the bulk semiconductor and the strained contact, whose strain energy is the learned potential's, at the chemical potentials given, which are in the middle of any range that is left free, and against the pure element for any added atoms. That with no reservoir has each cell at the potentials that favour it least, of those that the two crystals allow. A relaxation has settled once its forces are under 0.12 eV/Å and the next step promises under 0.03 eV, or once they are under 0.35 eV/Å and two steps have gained under 0.03 eV.", "check_against_measurements": {"summary": "This method failed its comparison with measurements on such contacts. Against published barriers of 12 compound contacts on Si and Ge, half of them sputtered nitrides and most with one reading, it was 0.30 eV off (root mean square). The difference between two contacts was 0.36 eV off, which is worse than the 0.26 eV of predicting none, and had the right sign in only 7 of 18 pairs that differ by 0.2 eV or more. Three of the nitrides, including the worst miss, had an amorphous layer at the interface, which the calculation lacks, but it fails without them too. SiGe and interface energies are unchecked. So these values are this method's, and aren't known to be a real contact's.", "properties": {}}, "notes": ["every interface is clean and at 0 K; the search lets the outer 3 to 4 Å of each crystal mix, which for a reactive metal can take up most or all of the contact, as that may be only 11 Å thick", "the search is short and can miss the lowest arrangement, and the barriers have no image lowering or band bending", "the k-mesh is shifted to leave out the zone's centre, so states at a band's very edge aren't sampled; a negative barrier means that the Fermi level lies in the band, and its size is rough", "VASP supplied the band edges' small steps from the k-mesh to the true extrema, and the spin–orbit shift", "SiGe is an ordered crystal, which stands for the alloy with equal parts"], "caution": "Some of these results are doubtful; see the notes after them.", "electron_barrier_eV": 0.8, "hole_barrier_eV": 0.23, "hse06_band_gap_eV": 1.03, "interface_energy_J_per_m2": 1.11, "interface_energy_with_no_reservoir_J_per_m2": 1.19, "values_are": "means over the cells", "cells_without_a_result": 0, "barrier_standard_error_eV": 0.14, "barrier_standard_error_is": "from the 0.14 eV by which such a contact's cells usually scatter", "chemical_potentials_against_the_elements_eV": {"Si": 0.01, "Ge": 0.01, "Ta": -0.17, "Cr": -0.08}, "cells": [{"contact_face": "(10-11)", "contact_strains_percent": [4.0, -5.0], "area_angstrom2": 87.0, "formula": "Cr54Ge50Si51Ta32", "electron_barrier_eV": 0.8, "hole_barrier_eV": 0.23, "interface_energy_J_per_m2": 1.11, "rough_electron_barriers_at_the_semiconductors_upper_and_lower_faces_from_the_field_in_its_middle_eV": [0.91, 0.69], "depth_of_the_deepest_atom_whose_bonding_differs_from_the_bulks_angstrom": 4.1, "k_mesh": [4, 4, 1], "largest_force_eV_per_angstrom": 0.133, "relaxation_settled": true, "thickest_mixed_layer_angstrom": 2.9, "contact_atoms": 86, "contact_atoms_over_3.6_angstrom_from_the_semiconductors": 54, "structure_from_the_learned_potential": {"lattice_angstrom": [[7.841, 5.545, 0.0], [-7.841, 5.545, 0.0], [-2.92, 1.088, 37.16]], "species": ["Cr", "Cr", "Cr", "Cr", "Cr", "Cr", "Cr", "Cr", "Cr", "Cr", "Ta", "Ta", "Ta", "Ta", "Cr", "Cr", "Cr", "Cr", "Ta", "Cr", "Cr", "Ta", "Si", "Ta", "Si", "Si", "Ge", "Ge", "Si", "Ta", "Ge", "Ge", "Si", "Ge", "Ge", "Si", "Si", "Si", "Ge", "Ge", "Ge", "Si", "Ge", "Si", "Si", "Ge", "Ge", "Si", "Si", "Si", "Si", "Si", "Ge", "Ge", "Ge", "Ge", "Si", "Si", "Si", "Si", "Ge", "Ge", "Ge", "Ge", "Si", "Si", "Si", "Si", "Ge", "Ge", "Ge", "Ge", "Si", "Si", "Si", "Si", "Ge", "Ge", "Ge", "Ge", "Si", "Si", "Si", "Si", "Ge", "Ge", "Ge", "Ge", "Si", "Si", "Si", "Si", "Ge", "Ge", "Ge", "Ge", "Si", "Si", "Si", "Si", "Ge", "Ge", "Ge", "Ge", "Si", "Si", "Si", "Ge", "Si", "Ge", "Ge", "Ge", "Ge", "Ta", "Ge", "Ge", "Si", "Si", "Si", "Ge", "Si", "Ge", "Si", "Si", "Si", "Ta", "Ge", "Cr", "Ta", "Cr", "Ta", "Cr", "Cr", "Cr", "Cr", "Ta", "Ta", "Ta", "Ta", "Cr", "Cr", "Cr", "Cr", "Cr", "Cr", "Cr", "Cr", "Cr", "Cr", "Ta", "Ta", "Ta", "Ta", "Cr", "Cr", "Cr", "Cr", "Cr", "Cr", "Ta", "Ta", "Ta", "Ta", "Cr", "Cr", "Cr", "Cr", "Cr", "Cr", "Cr", "Cr", "Cr", "Cr", "Ta", "Ta", "Ta", "Ta", "Cr", "Cr", "Cr", "Cr", "Cr", "Cr", "Ta", "Ta", "Ta", "Ta"], "cartesian_positions_angstrom": [[6.583, 5.289, -15.9], [4.567, 6.722, -15.861], [0.667, 9.458, -15.839], [2.663, 8.08, -15.791], [-0.885, 2.098, -15.6], [-4.786, 4.836, -15.549], [-4.43, 7.145, -15.379], [1.466, 3.015, -15.377], [-0.514, 4.416, -15.208], [-2.412, 5.78, -15.17], [4.049, 4.194, -14.832], [0.106, 7.011, -14.618], [-6.898, 6.06, -14.24], [-2.99, 3.306, -14.056], [-1.04, 9.447, -13.99], [3.001, 6.537, -13.893], [1.524, 4.655, -13.537], [-2.607, 7.62, -13.516], [5.86, 6.278, -13.46], [-0.12, 2.809, -13.391], [-4.163, 5.769, -13.365], [1.93, 9.031, -13.273], [2.533, 2.403, -13.277], [-1.174, 5.27, -12.542], [1.267, 6.626, -12.225], [-0.623, 8.061, -12.104], [4.077, 4.405, -12.148], [0.001, 10.522, -11.994], [-1.749, 2.763, -11.698], [3.72, 7.228, -11.587], [-3.847, 4.258, -11.478], [0.906, 3.602, -11.298], [-3.861, 6.763, -11.216], [-1.749, 7.175, -10.093], [1.907, 1.741, -9.898], [-0.038, 5.372, -9.808], [3.974, 5.348, -9.811], [0.05, 0.173, -9.779], [1.931, 6.749, -9.649], [-1.984, 1.428, -9.617], [-3.936, 4.36, -8.127], [-1.877, 8.289, -7.916], [0.064, 9.723, -7.901], [2.049, 8.37, -7.851], [1.94, 2.794, -7.773], [-0.077, 4.128, -7.756], [3.964, 4.069, -7.797], [-2.101, 2.855, -7.724], [-3.919, 5.482, -5.96], [0.01, -0.004, -5.901], [-0.007, 5.572, -5.862], [3.925, 5.552, -5.882], [1.965, 6.952, -5.898], [-1.975, 6.928, -5.906], [5.878, 6.922, -5.854], [-5.852, 6.902, -5.859], [-1.96, 8.317, -3.921], [1.96, 2.772, -3.921], [1.96, 8.317, -3.921], [-1.96, 2.772, -3.921], [-3.921, 4.158, -3.921], [0.0, 9.703, -3.921], [0.0, 4.158, -3.921], [3.921, 4.158, -3.921], [0.0, 0.0, -1.96], [3.921, 5.545, -1.96], [-3.921, 5.545, -1.96], [0.0, 5.545, -1.96], [-1.96, 6.931, -1.96], [-5.881, 6.931, -1.96], [1.96, 6.931, -1.96], [5.881, 6.931, -1.96], [1.96, 2.772, 0.0], [-1.96, 2.772, 0.0], [-1.96, 8.317, 0.0], [1.96, 8.317, 0.0], [0.0, 9.703, 0.0], [3.921, 4.158, 0.0], [-3.921, 4.158, 0.0], [0.0, 4.158, 0.0], [3.921, 5.545, 1.96], [0.0, 5.545, 1.96], [-7.841, 5.545, 1.96], [-3.921, 5.545, 1.96], [-5.881, 6.931, 1.96], [5.881, 6.931, 1.96], [-1.96, 6.931, 1.96], [1.96, 6.931, 1.96], [-1.96, 2.772, 3.921], [1.96, 8.317, 3.921], [1.96, 2.772, 3.921], [-1.96, 8.317, 3.921], [3.921, 4.158, 3.921], [0.0, 4.158, 3.921], [0.0, 9.703, 3.921], [-3.921, 4.158, 3.921], [0.019, 5.595, 5.879], [-3.823, 5.469, 6.018], [3.958, 5.574, 5.792], [0.015, -0.09, 5.999], [5.929, 6.934, 6.008], [2.0, 6.973, 5.859], [-5.881, 6.878, 5.839], [-1.937, 6.947, 5.856], [-2.611, 3.668, 7.354], [1.798, 2.831, 7.707], [-1.963, 8.261, 7.865], [3.865, 4.065, 7.699], [2.14, 8.296, 7.907], [-0.153, 4.239, 7.853], [0.049, 9.592, 8.091], [3.704, 6.4, 8.623], [-4.666, 4.943, 8.321], [-1.638, 1.947, 8.878], [1.089, 1.566, 9.646], [-2.389, 6.802, 9.752], [-2.806, 3.992, 9.903], [-0.203, 5.262, 10.058], [3.454, 2.844, 10.167], [2.008, 5.93, 10.452], [-2.048, 9.092, 10.585], [2.297, 8.627, 10.656], [0.408, 9.998, 10.61], [6.224, 5.828, 10.81], [4.442, 7.245, 10.887], [-4.778, 5.773, 11.028], [-0.76, 2.996, 11.474], [-1.916, 5.345, 11.701], [-0.121, 7.544, 11.763], [1.963, 2.666, 11.892], [3.851, 4.764, 11.984], [0.411, 0.771, 12.104], [-3.595, 3.601, 12.21], [2.686, 7.129, 12.58], [-1.12, 9.899, 12.614], [-3.068, 7.697, 12.618], [0.847, 4.937, 12.676], [-6.204, 4.074, 13.192], [-2.274, 1.286, 13.277], [-5.529, 6.641, 13.734], [-3.626, 5.29, 13.723], [-1.623, 3.893, 13.776], [0.31, 2.493, 13.804], [-1.249, 6.172, 14.015], [2.679, 3.398, 14.091], [1.115, 7.11, 14.357], [-0.861, 8.482, 14.36], [3.043, 5.738, 14.417], [5.061, 4.322, 14.419], [-0.171, 0.03, 14.932], [-4.118, 2.824, 14.934], [-3.352, 7.399, 15.537], [0.56, 4.648, 15.567], [-5.209, 5.221, 15.61], [-1.273, 2.451, 15.638], [4.983, 6.129, 15.96], [1.06, 8.901, 15.944], [3.39, 4.254, 16.296], [-0.525, 7.036, 16.28], [1.562, 2.062, 16.352], [-2.37, 4.854, 16.342], [-1.604, 9.446, 16.973], [2.305, 6.692, 16.976], [-6.847, 5.144, 17.536], [-2.936, 2.387, 17.515], [-0.919, 0.968, 17.531], [-4.852, 3.763, 17.541], [-0.566, 3.292, 17.819], [-4.481, 6.07, 17.846], [3.725, 2.822, 18.149], [-0.213, 5.623, 18.134], [1.807, 4.199, 18.142], [-2.122, 6.994, 18.162], [4.402, 5.428, 18.696], [0.478, 8.228, 18.723], [1.255, 1.724, 19.312], [-2.693, 4.537, 19.308], [7.247, 5.088, 19.399], [3.321, 7.874, 19.378], [1.732, 6.014, 19.7], [-2.19, 8.777, 19.766], [0.14, 4.141, 19.987], [-3.776, 6.914, 20.109], [-1.694, 1.925, 20.051], [-5.61, 4.721, 20.154], [2.981, 3.764, 20.762], [-0.963, 6.585, 20.782]]}, "structure_relaxed_in_r2scan": {"lattice_angstrom": [[7.841, 5.545, 0.0], [-7.841, 5.545, 0.0], [-2.891, 1.1, 37.247]], "species": ["Cr", "Cr", "Cr", "Cr", "Cr", "Cr", "Cr", "Cr", "Cr", "Cr", "Ta", "Ta", "Ta", "Ta", "Cr", "Cr", "Cr", "Cr", "Ta", "Cr", "Cr", "Ta", "Si", "Ta", "Si", "Si", "Ge", "Ge", "Si", "Ta", "Ge", "Ge", "Si", "Ge", "Ge", "Si", "Si", "Si", "Ge", "Ge", "Ge", "Si", "Ge", "Si", "Si", "Ge", "Ge", "Si", "Si", "Si", "Si", "Si", "Ge", "Ge", "Ge", "Ge", "Si", "Si", "Si", "Si", "Ge", "Ge", "Ge", "Ge", "Si", "Si", "Si", "Si", "Ge", "Ge", "Ge", "Ge", "Si", "Si", "Si", "Si", "Ge", "Ge", "Ge", "Ge", "Si", "Si", "Si", "Si", "Ge", "Ge", "Ge", "Ge", "Si", "Si", "Si", "Si", "Ge", "Ge", "Ge", "Ge", "Si", "Si", "Si", "Si", "Ge", "Ge", "Ge", "Ge", "Si", "Si", "Si", "Ge", "Si", "Ge", "Ge", "Ge", "Ge", "Ta", "Ge", "Ge", "Si", "Si", "Si", "Ge", "Si", "Ge", "Si", "Si", "Si", "Ta", "Ge", "Cr", "Ta", "Cr", "Ta", "Cr", "Cr", "Cr", "Cr", "Ta", "Ta", "Ta", "Ta", "Cr", "Cr", "Cr", "Cr", "Cr", "Cr", "Cr", "Cr", "Cr", "Cr", "Ta", "Ta", "Ta", "Ta", "Cr", "Cr", "Cr", "Cr", "Cr", "Cr", "Ta", "Ta", "Ta", "Ta", "Cr", "Cr", "Cr", "Cr", "Cr", "Cr", "Cr", "Cr", "Cr", "Cr", "Ta", "Ta", "Ta", "Ta", "Cr", "Cr", "Cr", "Cr", "Cr", "Cr", "Ta", "Ta", "Ta", "Ta"], "cartesian_positions_angstrom": [[6.524, 5.303, -15.858], [4.496, 6.723, -15.87], [0.58, 9.448, -15.812], [2.586, 8.102, -15.798], [-0.943, 2.121, -15.606], [-4.844, 4.849, -15.498], [-4.471, 7.121, -15.343], [1.414, 3.021, -15.335], [-0.613, 4.424, -15.203], [-2.496, 5.81, -15.147], [3.952, 4.204, -14.77], [0.005, 6.99, -14.56], [-6.929, 6.092, -14.209], [-3.047, 3.309, -14.057], [-1.126, 9.454, -13.926], [2.892, 6.603, -13.977], [1.485, 4.7, -13.522], [-2.677, 7.591, -13.468], [5.809, 6.295, -13.501], [-0.145, 2.872, -13.416], [-4.27, 5.754, -13.228], [1.845, 9.017, -13.3], [2.531, 2.447, -13.24], [-1.306, 5.328, -12.447], [1.233, 6.635, -12.159], [-0.626, 8.066, -12.026], [4.634, 4.258, -12.095], [0.013, 10.554, -11.966], [-1.767, 2.772, -11.687], [3.778, 7.022, -11.649], [-3.954, 4.104, -11.413], [0.86, 3.626, -11.3], [-3.795, 6.753, -11.162], [-1.695, 7.122, -9.988], [1.928, 1.767, -9.889], [-0.002, 5.322, -9.744], [4.099, 5.279, -9.793], [0.091, 0.175, -9.734], [1.96, 6.71, -9.677], [-1.944, 1.445, -9.628], [-3.936, 4.357, -8.135], [-1.877, 8.3, -7.839], [0.069, 9.714, -7.873], [2.054, 8.361, -7.883], [1.954, 2.792, -7.749], [-0.066, 4.098, -7.71], [3.962, 4.082, -7.749], [-2.101, 2.853, -7.725], [-3.921, 5.48, -5.96], [0.011, 0.004, -5.888], [0.013, 5.569, -5.848], [3.935, 5.564, -5.858], [1.975, 6.957, -5.911], [-1.967, 6.899, -5.878], [5.879, 6.927, -5.855], [-5.849, 6.895, -5.849], [-1.96, 8.317, -3.921], [1.96, 2.772, -3.921], [1.96, 8.317, -3.921], [-1.96, 2.772, -3.921], [-3.921, 4.158, -3.921], [0.0, 9.703, -3.921], [0.0, 4.158, -3.921], [3.921, 4.158, -3.921], [0.0, 0.0, -1.96], [3.921, 5.545, -1.96], [-3.921, 5.545, -1.96], [0.0, 5.545, -1.96], [-1.96, 6.931, -1.96], [-5.881, 6.931, -1.96], [1.96, 6.931, -1.96], [5.881, 6.931, -1.96], [1.96, 2.772, 0.0], [-1.96, 2.772, 0.0], [-1.96, 8.317, 0.0], [1.96, 8.317, 0.0], [0.0, 9.703, 0.0], [3.921, 4.158, 0.0], [-3.921, 4.158, 0.0], [0.0, 4.158, 0.0], [3.921, 5.545, 1.96], [0.0, 5.545, 1.96], [-7.841, 5.545, 1.96], [-3.921, 5.545, 1.96], [-5.881, 6.931, 1.96], [5.881, 6.931, 1.96], [-1.96, 6.931, 1.96], [1.96, 6.931, 1.96], [-1.96, 2.772, 3.921], [1.96, 8.317, 3.921], [1.96, 2.772, 3.921], [-1.96, 8.317, 3.921], [3.921, 4.158, 3.921], [0.0, 4.158, 3.921], [0.0, 9.703, 3.921], [-3.921, 4.158, 3.921], [0.004, 5.501, 5.95], [-3.864, 5.54, 5.86], [4.023, 5.672, 5.682], [-0.022, -0.022, 5.988], [5.923, 7.085, 6.099], [1.96, 6.904, 5.82], [-5.876, 6.908, 5.879], [-1.917, 6.934, 5.87], [-3.712, 3.985, 7.629], [2.065, 2.82, 7.843], [-1.929, 8.368, 7.823], [3.952, 4.208, 7.526], [2.152, 8.281, 7.801], [-0.101, 4.012, 7.899], [0.118, 9.613, 8.05], [3.506, 6.361, 8.694], [-4.793, 6.079, 8.811], [-1.995, 2.302, 8.803], [0.607, 1.64, 9.838], [-2.114, 6.871, 9.819], [-3.028, 4.208, 10.108], [-0.31, 5.084, 10.121], [3.304, 2.689, 10.234], [1.834, 6.018, 10.526], [-2.266, 9.167, 10.549], [2.222, 8.697, 10.76], [0.318, 10.022, 10.615], [6.146, 5.95, 10.695], [4.307, 7.32, 10.923], [-4.965, 5.769, 11.381], [-0.932, 3.004, 11.656], [-1.968, 5.415, 11.898], [-0.22, 7.607, 11.873], [1.73, 2.636, 11.922], [3.702, 4.788, 12.061], [0.192, 0.689, 12.251], [-3.659, 3.631, 12.402], [2.568, 7.143, 12.702], [-1.233, 9.88, 12.608], [-3.17, 7.751, 12.706], [0.698, 4.96, 12.767], [-6.33, 4.068, 13.364], [-2.367, 1.288, 13.325], [-5.646, 6.691, 13.899], [-3.72, 5.29, 13.899], [-1.706, 3.899, 13.946], [0.201, 2.491, 13.91], [-1.377, 6.196, 14.134], [2.569, 3.42, 14.18], [1.005, 7.136, 14.477], [-0.997, 8.534, 14.449], [2.92, 5.744, 14.488], [4.944, 4.347, 14.515], [-0.287, 0.052, 15.064], [-4.213, 2.806, 15.054], [-3.46, 7.436, 15.646], [0.448, 4.658, 15.674], [-5.311, 5.231, 15.736], [-1.366, 2.454, 15.762], [4.887, 6.143, 16.054], [0.947, 8.916, 16.058], [3.287, 4.294, 16.409], [-0.633, 7.052, 16.38], [1.48, 2.102, 16.481], [-2.462, 4.877, 16.483], [-1.708, 9.475, 17.08], [2.212, 6.707, 17.082], [-6.94, 5.147, 17.638], [-3.024, 2.385, 17.627], [-0.998, 0.994, 17.648], [-4.937, 3.786, 17.65], [-0.644, 3.304, 17.943], [-4.563, 6.091, 17.953], [3.646, 2.837, 18.254], [-0.294, 5.633, 18.24], [1.734, 4.233, 18.266], [-2.197, 7.031, 18.269], [4.329, 5.448, 18.818], [0.392, 8.24, 18.822], [1.189, 1.736, 19.424], [-2.759, 4.539, 19.414], [7.177, 5.103, 19.503], [3.26, 7.883, 19.473], [1.67, 6.028, 19.818], [-2.266, 8.79, 19.875], [0.083, 4.17, 20.108], [-3.835, 6.921, 20.205], [-1.732, 1.938, 20.181], [-5.667, 4.742, 20.24], [2.921, 3.797, 20.883], [-1.046, 6.603, 20.888]]}}], "notes_on_the_results": {"notes": ["at hole barriers under 0.13 eV the Fermi level is inside r²SCAN's own valence band, whose holes may hold the barrier up", "in its cell the two crystals have mixed, so the interface isn't abrupt: the barrier there is that of the mixed layer found, and not of the contact's own crystal and face, and the interface energy includes the heat of that reaction, as far as this thin cell and short search let it go", "the search could add or remove atoms at the chemical potentials given, as if from a reservoir, and the interface energy includes what that gained; had the two crystals been their only source, with pure elements left over, the same cells would give 1.19 J/m², or less if those elements reacted in turn"]}, "run_times": ["structure search with the learned potential PET-MAD (187 atoms): 1,512 s on 16 vCPUs (AMD EPYC).", "r²SCAN relaxation in our DFT code (187 atoms): 1,051 s on 16 vCPUs (AMD EPYC).", "r²SCAN single point in our DFT code (187 atoms): 460 s on 60 vCPUs (AMD EPYC)."]}